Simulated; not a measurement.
{"formula": "BaEr2Se4", "space_group": "Pnma", "property": "infrared spectrum", "method": {"name": "r²SCAN+rVV10, from the harmonic vibrations at Γ and the Born charges, with the response to a field in r²SCAN", "program": "our DFT code", "known_error": "In our tests of r²SCAN on 200 measured infrared and Raman lines of 41 crystals, half of the frequencies were within 1.6% and nine in ten within 7%, soft ones worst, but no intensity was compared with a measurement; none of those tests used our PAW files with 4f in the core."}, "notes": ["By symmetry, the optical modes are 14Ag + 7B1g + 14B2g + 7B3g, seen in Raman spectra alone; 13B1u + 6B2u + 13B3u, seen in infrared spectra alone; and 7Au, seen in neither.", "Only a few kinds of bond are examined in naming a mode's motion, so it may also stretch others.", "The lines are at their harmonic, transverse frequencies. Stability away from Γ wasn't calculated. Intensities are areas, averaged over directions and for a mole of the formula as it's written. A relative one has the largest as 100, and is null where symmetry forbids the line. Brackets give the direction of the field that is absorbed. Only the main shares of the kinetic energy are given.", "The remaining notes are on the crystal's structure and ground state.", "Er is calculated as trivalent, with its 4f electrons held in the core, so their moment and levels are left out. Its PAW file is pslibrary's, regenerated with an added f projector that was set by agreement with VASP.", "The gap in r²SCAN+rVV10 is typically 20 to 30% too narrow, by our tests."], "caution": "Some of these results are doubtful; see the notes after them.", "structure": {"cell": {"a": 12.664, "b": 4.136, "c": 14.964}, "sites": [["Ba", "4c", 0.2403, 0.25, 0.1653], ["Er", "4c", 0.0633, 0.25, 0.3914], ["Er", "4c", 0.0796, 0.25, 0.9006], ["Se", "4c", 0.0855, 0.25, 0.5766], ["Se", "4c", 0.294, 0.25, 0.8398], ["Se", "4c", 0.3749, 0.25, 0.5252], ["Se", "4c", 0.4754, 0.25, 0.2832]], "relaxed_in": "r²SCAN+rVV10", "starting_structure": "a measured one from the Crystallography Open Database"}, "values": {"infrared_active_lines": 32, "strongest_line_cm-1": 130, "its_intensity_km_per_mol": 277, "total_intensity_km_per_mol": 1704, "highest_polar_longitudinal_frequency_cm-1": 221, "lines": [{"frequency_cm-1": 37, "symmetry": "Ag", "relative_intensity": null, "raman_active": true, "kinetic_energy": "Er 49%, Se 35%, Ba 16%"}, {"frequency_cm-1": 40, "symmetry": "B3u (∥ a)", "relative_intensity": 0, "raman_active": false, "kinetic_energy": "Er 49%, Se 37%"}, {"frequency_cm-1": 41, "symmetry": "Au", "relative_intensity": null, "raman_active": false, "kinetic_energy": "Er 57%, Se 36%"}, {"frequency_cm-1": 45, "symmetry": "B1u (∥ c)", "relative_intensity": 0, "raman_active": false, "kinetic_energy": "Er 51%, Se 36%"}, {"frequency_cm-1": 45, "symmetry": "Au", "relative_intensity": null, "raman_active": false, "kinetic_energy": "Er 68%, Se 30%"}, {"frequency_cm-1": 48, "symmetry": "B1g", "relative_intensity": null, "raman_active": true, "kinetic_energy": "Er 54%, Se 29%, Ba 17%"}, {"frequency_cm-1": 49, "symmetry": "B3u (∥ a)", "relative_intensity": 0, "raman_active": false, "kinetic_energy": "Er 41%, Se 39%, Ba 20%"}, {"frequency_cm-1": 52, "symmetry": "B2u (∥ b)", "relative_intensity": 0, "raman_active": false, "kinetic_energy": "Er 72%, Se 28%"}, {"frequency_cm-1": 57, "symmetry": "B3g", "relative_intensity": null, "raman_active": true, "kinetic_energy": "Er 74%, Se 24%"}, {"frequency_cm-1": 57, "symmetry": "B2g", "relative_intensity": null, "raman_active": true, "kinetic_energy": "Er 52%, Ba 25%, Se 23%"}, {"frequency_cm-1": 57, "symmetry": "B3g", "relative_intensity": null, "raman_active": true, "kinetic_energy": "Er 58%, Se 27%, Ba 16%"}, {"frequency_cm-1": 60, "symmetry": "B1g", "relative_intensity": null, "raman_active": true, "kinetic_energy": "Er 65%, Se 26%"}, {"frequency_cm-1": 62, "symmetry": "Ag", "relative_intensity": null, "raman_active": true, "kinetic_energy": "Ba 53%, Se 27%, Er 21%"}, {"frequency_cm-1": 63, "symmetry": "B1u (∥ c)", "relative_intensity": 0, "raman_active": false, "kinetic_energy": "Er 50%, Ba 26%, Se 24%"}, {"frequency_cm-1": 66, "symmetry": "B2g", "relative_intensity": null, "raman_active": true, "kinetic_energy": "Er 55%, Se 28%, Ba 17%"}, {"frequency_cm-1": 70, "symmetry": "Ag", "relative_intensity": null, "raman_active": true, "kinetic_energy": "Er 46%, Ba 35%, Se 19%"}, {"frequency_cm-1": 72, "symmetry": "Au", "relative_intensity": null, "raman_active": false, "kinetic_energy": "Ba 81%"}, {"frequency_cm-1": 73, "symmetry": "B3g", "relative_intensity": null, "raman_active": true, "kinetic_energy": "Ba 73%, Er 17%"}, {"frequency_cm-1": 74, "symmetry": "B2g", "relative_intensity": null, "raman_active": true, "kinetic_energy": "Se 56%, Ba 24%, Er 20%"}, {"frequency_cm-1": 76, "symmetry": "B1g", "relative_intensity": null, "raman_active": true, "kinetic_energy": "Ba 66%, Er 31%"}, {"frequency_cm-1": 78, "symmetry": "B2u (∥ b)", "relative_intensity": 0, "raman_active": false, "kinetic_energy": "Ba 73%, Er 24%"}, {"frequency_cm-1": 80, "symmetry": "B1u (∥ c)", "relative_intensity": 3, "raman_active": false, "kinetic_energy": "Er 56%, Se 41%"}, {"frequency_cm-1": 83, "symmetry": "B3u (∥ a)", "relative_intensity": 0, "raman_active": false, "kinetic_energy": "Er 47%, Se 32%, Ba 21%"}, {"frequency_cm-1": 93, "symmetry": "Ag", "relative_intensity": null, "raman_active": true, "kinetic_energy": "Er 61%, Se 33%"}, {"frequency_cm-1": 95, "symmetry": "B1u (∥ c)", "relative_intensity": 0, "raman_active": false, "kinetic_energy": "Se 85%"}, {"frequency_cm-1": 96, "symmetry": "B2g", "relative_intensity": null, "raman_active": true, "kinetic_energy": "Se 64%, Er 28%"}, {"frequency_cm-1": 98, "symmetry": "B3u (∥ a)", "relative_intensity": 0, "raman_active": false, "kinetic_energy": "Se 41%, Ba 38%, Er 20%"}, {"frequency_cm-1": 100, "symmetry": "B1u (∥ c)", "relative_intensity": 9, "raman_active": false, "kinetic_energy": "Ba 64%, Se 25%"}, {"frequency_cm-1": 101, "symmetry": "B2g", "relative_intensity": null, "raman_active": true, "kinetic_energy": "Ba 66%, Se 22%"}, {"frequency_cm-1": 103, "symmetry": "B3u (∥ a)", "relative_intensity": 40, "raman_active": false, "kinetic_energy": "Se 57%, Ba 31%"}, {"frequency_cm-1": 104, "symmetry": "Ag", "relative_intensity": null, "raman_active": true, "kinetic_energy": "Se 65%, Er 26%"}, {"frequency_cm-1": 107, "symmetry": "B2g", "relative_intensity": null, "raman_active": true, "kinetic_energy": "Er 44%, Se 30%, Ba 26%"}, {"frequency_cm-1": 110, "symmetry": "Ag", "relative_intensity": null, "raman_active": true, "kinetic_energy": "Se 56%, Ba 29%"}, {"frequency_cm-1": 114, "symmetry": "Ag", "relative_intensity": null, "raman_active": true, "kinetic_energy": "Se 44%, Ba 29%, Er 28%"}, {"frequency_cm-1": 114, "symmetry": "B1u (∥ c)", "relative_intensity": 4, "raman_active": false, "kinetic_energy": "Ba 54%, Se 25%, Er 21%"}, {"frequency_cm-1": 115, "symmetry": "B3u (∥ a)", "relative_intensity": 4, "raman_active": false, "kinetic_energy": "Ba 51%, Se 28%, Er 21%"}, {"frequency_cm-1": 117, "symmetry": "B2g", "relative_intensity": null, "raman_active": true, "kinetic_energy": "Er 62%, Se 29%"}, {"frequency_cm-1": 120, "symmetry": "B3u (∥ a)", "relative_intensity": 0, "raman_active": false, "kinetic_energy": "Se 73%, Er 26%"}, {"frequency_cm-1": 124, "symmetry": "B1u (∥ c)", "relative_intensity": 74, "raman_active": false, "kinetic_energy": "Se 71%, Er 21%"}, {"frequency_cm-1": 130, "symmetry": "B2u (∥ b)", "relative_intensity": 100, "raman_active": false, "kinetic_energy": "Se 82%, Er 16%", "motion": "stretches Er–Se"}, {"frequency_cm-1": 130, "symmetry": "Au", "relative_intensity": null, "raman_active": false, "kinetic_energy": "Se 84%, Er 16%", "motion": "stretches Er–Se"}, {"frequency_cm-1": 131, "symmetry": "B1g", "relative_intensity": null, "raman_active": true, "kinetic_energy": "Se 81%, Er 17%", "motion": "stretches Er–Se"}, {"frequency_cm-1": 132, "symmetry": "B3g", "relative_intensity": null, "raman_active": true, "kinetic_energy": "Se 80%, Er 18%", "motion": "stretches Er–Se"}, {"frequency_cm-1": 132, "symmetry": "B2u (∥ b)", "relative_intensity": 30, "raman_active": false, "kinetic_energy": "Se 90%", "motion": "stretches Er–Se"}, {"frequency_cm-1": 132, "symmetry": "Au", "relative_intensity": null, "raman_active": false, "kinetic_energy": "Se 70%, Er 29%", "motion": "stretches Er–Se"}, {"frequency_cm-1": 135, "symmetry": "Ag", "relative_intensity": null, "raman_active": true, "kinetic_energy": "Se 47%, Er 37%, Ba 16%"}, {"frequency_cm-1": 138, "symmetry": "B3g", "relative_intensity": null, "raman_active": true, "kinetic_energy": "Se 90%", "motion": "stretches Er–Se"}, {"frequency_cm-1": 138, "symmetry": "B2g", "relative_intensity": null, "raman_active": true, "kinetic_energy": "Se 83%"}, {"frequency_cm-1": 139, "symmetry": "B2u (∥ b)", "relative_intensity": 93, "raman_active": false, "kinetic_energy": "Se 74%, Er 21%", "motion": "stretches Er–Se"}, {"frequency_cm-1": 139, "symmetry": "Au", "relative_intensity": null, "raman_active": false, "kinetic_energy": "Se 93%", "motion": "stretches Er–Se"}, {"frequency_cm-1": 139, "symmetry": "B1g", "relative_intensity": null, "raman_active": true, "kinetic_energy": "Se 83%, Er 16%", "motion": "stretches Er–Se"}, {"frequency_cm-1": 142, "symmetry": "B3u (∥ a)", "relative_intensity": 54, "raman_active": false, "kinetic_energy": "Se 72%, Er 28%", "motion": "stretches Er–Se"}, {"frequency_cm-1": 143, "symmetry": "Au", "relative_intensity": null, "raman_active": false, "kinetic_energy": "Se 77%, Er 20%", "motion": "stretches Er–Se"}, {"frequency_cm-1": 143, "symmetry": "B2u (∥ b)", "relative_intensity": 3, "raman_active": false, "kinetic_energy": "Se 83%", "motion": "stretches Er–Se"}, {"frequency_cm-1": 143, "symmetry": "B2g", "relative_intensity": null, "raman_active": true, "kinetic_energy": "Se 83%, Er 17%", "motion": "stretches Er–Se"}, {"frequency_cm-1": 144, "symmetry": "B1g", "relative_intensity": null, "raman_active": true, "kinetic_energy": "Se 96%", "motion": "stretches Er–Se"}, {"frequency_cm-1": 145, "symmetry": "Ag", "relative_intensity": null, "raman_active": true, "kinetic_energy": "Se 80%, Er 20%", "motion": "stretches Er–Se"}, {"frequency_cm-1": 145, "symmetry": "B3g", "relative_intensity": null, "raman_active": true, "kinetic_energy": "Se 81%, Er 19%", "motion": "stretches Er–Se"}, {"frequency_cm-1": 145, "symmetry": "B1u (∥ c)", "relative_intensity": 4, "raman_active": false, "kinetic_energy": "Se 67%, Er 33%", "motion": "stretches Er–Se"}, {"frequency_cm-1": 147, "symmetry": "B3g", "relative_intensity": null, "raman_active": true, "kinetic_energy": "Se 90%", "motion": "stretches Er–Se"}, {"frequency_cm-1": 147, "symmetry": "B1g", "relative_intensity": null, "raman_active": true, "kinetic_energy": "Se 81%", "motion": "stretches Er–Se"}, {"frequency_cm-1": 149, "symmetry": "Ag", "relative_intensity": null, "raman_active": true, "kinetic_energy": "Se 72%, Er 26%", "motion": "stretches Er–Se"}, {"frequency_cm-1": 150, "symmetry": "B2g", "relative_intensity": null, "raman_active": true, "kinetic_energy": "Se 71%, Er 26%", "motion": "stretches Er–Se"}, {"frequency_cm-1": 156, "symmetry": "B1u (∥ c)", "relative_intensity": 94, "raman_active": false, "kinetic_energy": "Se 67%, Er 32%", "motion": "stretches Er–Se"}, {"frequency_cm-1": 157, "symmetry": "B3u (∥ a)", "relative_intensity": 29, "raman_active": false, "kinetic_energy": "Se 70%, Er 29%", "motion": "stretches Er–Se"}, {"frequency_cm-1": 162, "symmetry": "B1u (∥ c)", "relative_intensity": 10, "raman_active": false, "kinetic_energy": "Se 81%, Er 19%", "motion": "stretches Er–Se"}, {"frequency_cm-1": 164, "symmetry": "B3u (∥ a)", "relative_intensity": 48, "raman_active": false, "kinetic_energy": "Se 84%, Er 16%", "motion": "stretches Er–Se"}, {"frequency_cm-1": 167, "symmetry": "Ag", "relative_intensity": null, "raman_active": true, "kinetic_energy": "Se 70%, Er 28%", "motion": "stretches Er–Se"}, {"frequency_cm-1": 169, "symmetry": "B2g", "relative_intensity": null, "raman_active": true, "kinetic_energy": "Se 75%, Er 25%", "motion": "stretches Er–Se"}, {"frequency_cm-1": 169, "symmetry": "Ag", "relative_intensity": null, "raman_active": true, "kinetic_energy": "Se 81%, Er 17%", "motion": "stretches Er–Se"}, {"frequency_cm-1": 178, "symmetry": "B3u (∥ a)", "relative_intensity": 0, "raman_active": false, "kinetic_energy": "Se 66%, Er 32%", "motion": "stretches Er–Se"}, {"frequency_cm-1": 181, "symmetry": "B1u (∥ c)", "relative_intensity": 1, "raman_active": false, "kinetic_energy": "Se 87%", "motion": "stretches Er–Se"}, {"frequency_cm-1": 182, "symmetry": "Ag", "relative_intensity": null, "raman_active": true, "kinetic_energy": "Se 86%", "motion": "stretches Er–Se"}, {"frequency_cm-1": 187, "symmetry": "B2g", "relative_intensity": null, "raman_active": true, "kinetic_energy": "Se 80%, Er 18%", "motion": "stretches Er–Se"}, {"frequency_cm-1": 188, "symmetry": "B1u (∥ c)", "relative_intensity": 0, "raman_active": false, "kinetic_energy": "Se 74%, Er 24%", "motion": "stretches Er–Se"}, {"frequency_cm-1": 193, "symmetry": "B2g", "relative_intensity": null, "raman_active": true, "kinetic_energy": "Se 78%, Er 15%", "motion": "stretches Er–Se"}, {"frequency_cm-1": 195, "symmetry": "B3u (∥ a)", "relative_intensity": 0, "raman_active": false, "kinetic_energy": "Se 96%", "motion": "stretches Er–Se"}, {"frequency_cm-1": 203, "symmetry": "B3u (∥ a)", "relative_intensity": 0, "raman_active": false, "kinetic_energy": "Se 65%, Er 33%", "motion": "stretches Er–Se"}, {"frequency_cm-1": 203, "symmetry": "B1u (∥ c)", "relative_intensity": 12, "raman_active": false, "kinetic_energy": "Se 78%, Er 22%", "motion": "stretches Er–Se"}, {"frequency_cm-1": 205, "symmetry": "Ag", "relative_intensity": null, "raman_active": true, "kinetic_energy": "Se 85%", "motion": "stretches Er–Se"}, {"frequency_cm-1": 211, "symmetry": "B2g", "relative_intensity": null, "raman_active": true, "kinetic_energy": "Se 80%, Er 16%", "motion": "stretches Er–Se"}]}, "ground_state": {"method": "r²SCAN+rVV10", "program": "our DFT code", "energy_above_hull_meV_per_atom": 0, "magnetic_order_without_4f_moments": "none"}, "notes_on_the_results": {"notes": ["The second strongest line, at 156 cm⁻¹, is 94% as strong as the strongest, so a small error could make them change places.", "The Born charges, as means over directions and each element's atoms, are 2.73 for Ba, 3.82 for Er and −2.59 for Se. A line's dipole needn't follow from the mean Born charges, since their principal values run from −3.50 to −1.88 for Se."]}, "run_times": {"this_property": ["Our DFT code, r²SCAN+rVV10 finite-difference Γ-point phonons with their ground state (28 atoms, 24 k-points): 14 min on 16 vCPUs (AMD EPYC).", "Our DFT code, r²SCAN DFPT permittivity and Born charges with their ground state (28 atoms, 24 k-points, 128-point k-mesh for the field's response in a reduced basis): 32 min on 16 vCPUs (Intel Xeon).", "Together these used 12 vCPU-hours."]}}